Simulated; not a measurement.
{"formula": "K3NpV2Se6", "space_group": "C2/m", "property": "plasma frequency and Fermi velocity", "method": {"name": "r²SCAN+rVV10", "program": "The DFT code and BoltzTraP2 26.3.1", "known_error": "In our tests on 28 metals, its plasma frequencies missed the measured ones by 13% in the median and were mostly too high, most of all in the magnets Fe and FeSn, at 1.7 and 2.6 times the measured."}, "notes": ["BoltzTraP2 interpolated the bands from 546 irreducible k-points. The sums over the Fermi surface are at 300 K, without spin–orbit coupling. The plasma frequency is Drude's, unscreened. All electrons are taken to have one mean free path λ, which isn't calculated. Correlations that make electrons heavier are left out.", "In reality an actinide's 5f bands are much changed by spin–orbit coupling and by correlation, which are left out, so these figures are only a rough guide wherever those bands reach the Fermi level.", "These are the figures of the magnetic order that is given, and can change much with that order.", "The remaining notes are on the crystal's structure and ground state.", "A partly filled 5f shell has several states in r²SCAN, and a calculation can end in one that is up to 0.1 eV per atom above the lowest, with another gap and another ranking of the magnetic orders.", "The ground state's moments on neptunium are the spins alone, without the orbital moments that spin–orbit coupling brings. The real moments on neptunium, and their order, may be quite different, or they may vanish.", "Without a U, r²SCAN+rVV10 can turn an insulating sulfide or selenide with moments into a metal, as r²SCAN did GaV₄S₈ in our tests, though most such metals had no gap in HSE06 either.", "r²SCAN+rVV10 can give a metal moments that are too large, or that the real one lacks, and can choose the wrong order."], "caution": "The crystal's structure or ground state is in some doubt; see the notes after the results.", "values": {"plasma_frequency_eV": 0.37, "rms_fermi_velocity_1e5_m_per_s": 0.47, "resistivity_times_mean_free_path_1e-16_ohm_m2": 175, "lowest_plasma_frequency_eV": 0.34, "highest_plasma_frequency_eV": 0.4, "resistivity_times_mean_free_path_along_best_axis_1e-16_ohm_m2": 148, "resistivity_times_mean_free_path_along_worst_axis_1e-16_ohm_m2": 240, "spin_polarisation_of_current_percent": 100}, "structure": {"cell": {"a": 6.863, "b": 11.888, "c": 7.827, "beta": 107.09}, "sites": [["K", "2a", 0, 0, 0], ["K", "4g", 0, 0.3378, 0], ["Np", "2d", 0, 0.5, 0.5], ["V", "4h", 0, 0.1671, 0.5], ["Se", "4i", 0.2108, 0, 0.6924], ["Se", "8j", 0.2416, 0.3234, 0.6943]], "relaxed_in": "r²SCAN+rVV10", "starting_structure": "a calculated one from the Alexandria database"}, "ground_state": {"method": "r²SCAN+rVV10", "program": "dft", "energy_above_hull_meV_per_atom": 6, "magnetic_order": "ferromagnetic", "kind_of_order_is_decided_in_this_method": false}, "notes_on_the_results": {"notes": ["The plasma frequency is 0.40 eV along b, 0.38 at 11° from a and 0.34 at 11° from the normal to the ab plane, with a root mean square of 0.37.", "The resistivity times λ is 148 × 10⁻¹⁶ Ω m² along b, 161 at 6° from a and 240 at 6° from the normal to the ab plane, with a harmonic mean of 175.", "The mean plasma frequency is 0.37 eV for the majority spin and 0.00 eV for the minority spin, which add in squares. In these sums the two spins have 0.62 and 0.00 states per eV and atom. With one relaxation time, the current's spin polarisation is 100%, in favour of the majority spin.", "The remaining notes are on the crystal's structure and ground state.", "The magnetic order is undecided, since the lowest states are too close to rank with confidence.", "The ground state's Fermi level lies about 0.1 eV below a gap of about 0.7 eV, with 1 hole between them for every 12 atoms. r²SCAN puts the filled 5f levels of neptunium too high and the empty ones too low, which can close a gap, and then makes its magnetic order unreliable."]}, "run_times": {"this_property": ["r²SCAN+rVV10 single point with band energies, 5 runs (12 atoms, 294 k-points, spin-polarised): from 2.9 min to 3.3 min (both of those: bands at 320 k-points) on 16 vCPUs (Intel Xeon), summing to 16 min.", "BoltzTraP2, band interpolation and Boltzmann transport, 3 runs (12 atoms, 5 bands): from 3 s (77 irreducible k-points) to 4 s (546 irreducible k-points) on 4 vCPUs (AMD EPYC), summing to 10 s.", "Together these used 4.2 vCPU-hours."]}}